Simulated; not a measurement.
{"formula": "Cu2CdSiS4", "space_group": "Pmn2_1", "property": "refractive index and optical absorption", "method": {"name": "r²SCAN by independent particles, moved to HSE06's gap, without excitons, local fields, phonons or spin–orbit coupling", "program": "dft", "known_error": "In our tests on 54 crystals with direct gaps over 1.2 eV, it missed the refractive index measured below the gap by 3% on average, while Abbe numbers were about a quarter too high, and absorption near the edge was often only half the measured."}, "notes": ["The onsets share the error of HSE06's gap. In our tests on 80 compounds of Cu or Ag, HSE06 missed the measured gap by 0.35 eV on average, and was usually too narrow.", "The remaining notes are on the crystal's structure and ground state.", "r²SCAN puts Cu's and Ag's filled d levels too high, so such a compound's gap is typically 0.6 to 1.1 eV too narrow, and can close."], "values": {"refractive_index_at_long_wavelengths": 2.49, "electronic_permittivity": 6.19, "refractive_index_at_589_nm": 2.64, "refractive_index_at_589_nm_by_polarisation": {"along a": 2.61, "along b": 2.63, "along c": 2.68}, "birefringence_at_long_wavelengths": 0.055, "birefringence_at_589_nm": 0.069, "abbe_number": null, "onset_of_direct_absorption_at_1_per_μm_eV": 2.51, "onset_above_band_gap_eV": 0.17, "onset_of_direct_absorption_at_10_per_μm_eV": 3.8, "direct_absorption_at_589_nm_per_μm": 0, "efficiency_of_an_ideal_solar_cell_0.5_μm_thick_by_direct_absorption_percent": 11.9}, "structure": {"cell": {"a": 7.61, "b": 6.439, "c": 6.241}, "sites": [["Cu", "4b", 0.2485, 0.1752, 0], ["Cd", "2a", 0, 0.3469, 0.4969], ["Si", "2a", 0, 0.6809, 0.9934], ["S", "2a", 0, 0.3589, 0.9041], ["S", "2a", 0, 0.7086, 0.3359], ["S", "4b", 0.2238, 0.8405, 0.8653]], "relaxed_in": "r²SCAN", "starting_structure": "a calculated one from the Materials Project"}, "measured": ["The measured optical gap is 2.52 eV, at an unstated temperature, by diffuse reflectance spectroscopy, taken here to be of the form with space group Pmn2_1 (Treece et al., Acta Crystallographica Section C Structural Chemistry, 2023).", "A measured optical gap includes the effect of vibrations, which usually narrow it, by as much as 1 eV in the widest gaps. The exciton's binding lowers it too, and only some calculations include that. It can lie above a calculated one where the gap is indirect or forbidden, or where it is read from a Tauc plot, which depends on the kind of transition that is assumed."], "ground_state": {"method": "r²SCAN", "program": "dft", "energy_above_hull_meV_per_atom": 0, "magnetic_order": "none"}, "notes_on_the_results": {"notes": ["Every transition is moved up by 0.90 eV, which makes the least direct gap 2.34 eV, as in HSE06. That is also its band gap.", "The transition across r²SCAN's least direct gap, at Γ, is weak: its Kane energy 2|p|²/m is 0.72 eV, as a mean over polarisations (2.2 along a, 0.00 along b and 0.00 along c). The first transition at that point whose mean Kane energy is 1 eV or more lies 0.16 eV higher.", "Some polarisation reaches 1 per μm at 2.38 eV, and at 2.53 eV all of them do, a spread of 0.15 eV. By axis, it is first reached at 2.38 eV along a, 2.52 eV along b and 2.53 eV along c.", "Up to 9 eV, the mean ε₂, smoothed, has peaks of 8.1 at 4.9 eV, 8.2 at 6.7 eV and 7.5 at 8.1 eV.", "The mean index rises by 0.1684 from 656 to 486 nm, for an Abbe number of 9.8, which doesn't count, since the crystal absorbs at or near those wavelengths.", "Sunlight (AM1.5G) offers 8.4 mA/cm² above the band gap of 2.34 eV, of which a film 500 nm thick on a mirror, with no reflection at its front, absorbs 6.4. With only the radiative loss of a perfect absorber with that gap, a film's efficiency would be 11.9%."]}, "run_times": {"this_property": ["HSE06 single point with band energies (16 atoms, 54 k-points, bands at 1 k-point): 2.1 min on 16 vCPUs (AMD EPYC).", "r²SCAN single point with independent-particle optics, 2 runs (16 atoms, 72 k-points): 24 s (1 k-point for the optics, 23 empty bands) and 6.4 min (60 empty bands) on 4 vCPUs (AMD EPYC).", "Together these used 62 vCPU-minutes."]}}